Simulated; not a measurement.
{"formula": "Ni2GeF8", "space_group": "C2/m", "property": "dielectric response", "method": {"name": "r²SCAN+U (U = 2.4 eV on Ni) finite displacements for the vibrations and the Born charges, by forces and Berry phases, and HSE06 perturbation theory for the electronic permittivity, at 0 K, in its magnetic order and averaged over that order's domains", "program": "dft", "known_error": "In our tests of this method on magnetic insulators in which HSE06 gave a value, most of them with a U, the electronic permittivity was typically 5% from the measured one (12 crystals, whose mean errors reached 10%), and the static one typically 7% (15, many measured at room temperature, whose mean errors reached 21%)."}, "notes": ["Perturbation theory here doesn't take r²SCAN with spin, so the electronic permittivity is HSE06's, on the same structure.", "The indices and the reflectance, at normal incidence, hold well below the gap and above the vibrations, and the polarisability is by Clausius and Mossotti's relation. A single permittivity is a mean over directions, and the single index and the reflectance follow from the mean electronic permittivity. The principal indices are listed lowest first, and the birefringence is their spread.", "Tensors have x along a and y in the plane of a and b, and a Born tensor is that of the atom at its site's listed position, with a row for each direction of the field. An element's sites are numbered in the structure's order.", "The listed frequencies are harmonic, at Γ and transverse, with each degenerate set given once. Stability away from Γ wasn't calculated.", "The remaining notes are on the crystal's structure and ground state.", "In our tests on five chlorides and bromides, the gap in r²SCAN with a U was up to 1.5 eV too narrow. We have tested no fluoride, whose gap may be several eV too narrow.", "r²SCAN+U can choose the wrong magnetic order, or give one to a crystal that really has none."], "structure": {"cell": {"a": 8.889, "b": 6.568, "c": 4.193, "beta": 89.7}, "sites": [["Ni", "4i", 0.3803, 0, 0.2429], ["Ge", "2a", 0, 0, 0], ["F", "4i", 0.1585, 0, 0.2634], ["F", "4i", 0.3976, 0, 0.7434], ["F", "8j", 0.0971, 0.1942, 0.7741]], "relaxed_in": "r²SCAN+U (U = 2.4 eV on Ni)", "starting_structure": "a calculated one from the Alexandria database"}, "values": {"static_permittivity": 5.55, "electronic_permittivity": 2.33, "ionic_permittivity": 3.21, "refractive_index": 1.53, "principal_refractive_indices": [1.523, 1.527, 1.534], "birefringence": 0.012, "reflectance_below_the_gap": 0.044, "electronic_polarisability_Å3_per_formula_unit": 9.0, "static_permittivity_tensor": [[4.56, 0, 0.41], [0, 5.61, 0], [0.41, 0, 6.48]], "electronic_permittivity_tensor": [[2.33, 0, 0.02], [0, 2.33, 0], [0.02, 0, 2.34]], "born_charges_e": [{"site": "Ni", "mean": 2.22, "tensor": [[2.21, 0, 0], [0, 2.24, 0], [0.09, 0, 2.23]]}, {"site": "Ge", "mean": 3.83, "tensor": [[3.89, 0, 0.27], [0, 4.12, 0], [-0.06, 0, 3.48]]}, {"site": "F1", "mean": -1.02, "tensor": [[-1.64, 0, -0.32], [0, -0.63, 0], [-0.3, 0, -0.8]]}, {"site": "F2", "mean": -1.07, "tensor": [[-0.98, 0, -0.02], [0, -0.61, 0], [-0.06, 0, -1.61]]}, {"site": "F3", "mean": -1.02, "tensor": [[-0.77, -0.24, 0.11], [-0.3, -1.52, 0.28], [0.15, 0.27, -0.78]]}], "infrared_active_frequencies_cm-1": [117, 191, 193, 218, 259, 272, 318, 332, 345, 348, 372, 439, 581, 597, 624], "permittivity_that_each_adds": [0.28, 0.0, 0.26, 0.28, 0.43, 0.8, 0.19, 0.0, 0.01, 0.16, 0.25, 0.11, 0.22, 0.09, 0.14], "other_optical_frequencies_cm-1": [91, 133, 151, 167, 224, 261, 290, 326, 326, 342, 406, 420, 477, 489, 656], "highest_polar_longitudinal_frequency_cm-1": 697}, "ground_state": {"method": "r²SCAN+U", "program": "dft", "energy_above_hull_meV_per_atom": 74, "magnetic_order": "antiferromagnetic"}, "notes_on_the_results": {"notes": ["Of the 3.21 that the ions add to the mean permittivity, 0.80 comes from the vibration at 272 cm⁻¹ (kinetic energy 81% F and 18% Ni), 0.43 from that at 259 cm⁻¹ (82% F and 10% Ni) and 0.28 from that at 117 cm⁻¹ (47% Ni, 31% F and 22% Ge). The polar vibrations' mean frequency, weighted by what each adds and taken over inverse squares, is 236 cm⁻¹.", "The lowest optical vibration's kinetic energy is 99% F, and the highest one's 99% F.", "The structure's symmetry forbids piezoelectricity.", "For comparison, the crystal was relaxed again and calculated wholly in PBEsol, with a U of 6.2 eV on Ni. Its volume there is 1.1% larger. Its gap on the k-mesh is then 4.77 eV. That gives a mean electronic permittivity of 2.54 and a static one of 6.07, with the lowest vibration at 86 cm⁻¹. That relaxation, and any run in PBEsol with phonons or Berry phases, count in this record's times, but not in its values."]}, "run_times": {"this_property": ["r²SCAN+U finite-difference Γ-point phonons with their ground state (22 atoms, 36 k-points, spin-polarised): 7.0 min on 16 vCPUs (Intel Xeon).", "r²SCAN+U single point with Berry-phase polarisation, 34 runs (22 atoms, 4×4×4 k-mesh, spin-polarised): 11 to 41 s each on 16 vCPUs, summing to 15 min.", "HSE06 single point (22 atoms, 12 k-points, spin-polarised): 30 s on 16 vCPUs (Intel Xeon).", "HSE06 DFPT permittivity and Born charges with their ground state (22 atoms, 12 k-points, further k-points of its own for the field's response, spin-polarised): 7.0 min on 16 vCPUs (Intel Xeon).", "PBEsol+U single point (22 atoms, 36 k-points, spin-polarised): 17 s on 4 vCPUs (Intel Xeon).", "PBEsol+U single point (22 atoms, 175 k-points, spin-polarised): 31 s on 16 vCPUs (Intel Xeon).", "PBEsol+U relaxation (22 atoms, 36 k-points, spin-polarised, 6 steps): 12 s on 16 vCPUs (Intel Xeon).", "PBEsol+U single point with band energies, 2 runs (22 atoms, 175 k-points, spin-polarised): 21 s (bands at 155 k-points) and 29 s (bands at 14 k-points) on 16 vCPUs.", "PBEsol+U DFPT Γ-point phonons, permittivity and Born charges with their ground state (22 atoms, 36 k-points, further k-points of its own for the field's response, spin-polarised): 2.4 min on 16 vCPUs (Intel Xeon).", "Together these used 9.0 vCPU-hours."]}}